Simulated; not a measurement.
{"formula": "PbGeI4", "space_group": "C2/m", "property": "refractive index and optical absorption", "method": {"name": "r²SCAN with spin–orbit coupling, by independent particles, with the shift that would give HSE06's gap without the coupling, and without excitons, local fields or phonons", "program": "dft", "known_error": "In our tests it missed 15 measured gaps of compounds of Tl, Pb or Bi by 0.4 eV on average, mostly too low, and eight refractive indices were 4% too high."}, "notes": ["Each transition is smeared by 0.1 eV, which limits how well an onset is placed.", "Local fields would lower the index and the absorption most for light polarised perpendicular to its layers. In our tests on four layered semiconductors, that index less the one within the layers was 0.2 to 0.6 too high, so a large birefringence may be half the real one, and a small one many times too small or of the wrong sign.", "In our tests on five halides of Tl or Pb, HSE06's gap with the coupling was 0.4 to 1.0 eV narrower than the measured one.", "The remaining notes are on the crystal's structure and ground state.", "Without spin–orbit coupling, the gap in r²SCAN+rVV10 of a halide of Tl or Pb is typically about 10% too narrow.", "With spin–orbit coupling a gap in r²SCAN+rVV10 is usually too narrow, so it needn't be nearer the real one than the gap without."], "values": {"refractive_index_at_long_wavelengths": 2.66, "electronic_permittivity": 7.09, "refractive_index_at_589_nm": 3.02, "refractive_index_at_589_nm_by_polarisation": {"perpendicular to the bc plane": 2.85, "along b": 3.08, "along c": 3.12}, "birefringence_at_long_wavelengths": 0.135, "birefringence_at_589_nm": 0.27, "abbe_number": null, "onset_of_direct_absorption_at_1_per_μm_eV": 2.33, "onset_above_band_gap_eV": 0.06, "onset_of_direct_absorption_at_10_per_μm_eV": 2.82, "direct_absorption_at_589_nm_per_μm": 0, "efficiency_of_an_ideal_solar_cell_0.5_μm_thick_by_direct_absorption_percent": 15.4}, "structure": {"cell": {"a": 14.219, "b": 4.362, "c": 7.69, "beta": 100.65}, "sites": [["Pb", "2a", 0, 0, 0], ["Ge", "2d", 0, 0.5, 0.5], ["I", "4i", 0.1258, 0, 0.3931], ["I", "4i", 0.367, 0, 0.1438]], "relaxed_in": "r²SCAN+rVV10", "starting_structure": "a calculated one from the Alexandria database"}, "ground_state": {"method": "r²SCAN+rVV10", "program": "dft", "energy_above_hull_meV_per_atom": 11, "magnetic_order": "none"}, "notes_on_the_results": {"notes": ["Every transition is moved up by 0.36 eV, which without the coupling would make the least direct gap 2.74 eV, as in HSE06. The coupling narrows r²SCAN's least direct gap by 0.47 eV, to 1.91 eV, which the shift makes 2.27 eV. It narrows r²SCAN's band gap by 0.47 eV, and the same change turns the 2.73 eV in HSE06 into 2.27 eV.", "Some polarisation reaches 1 per μm at 2.30 eV, and at 2.55 eV all of them do, a spread of 0.25 eV. The first polarisation lies at 3° from c and the last nearly perpendicular to the bc plane, 89° apart.", "Up to 9 eV, the mean ε₂, smoothed by 0.1 eV, has a peak of 13 at 4.0 eV.", "The mean index rises by 0.4102 from 656 to 486 nm, for an Abbe number of 4.9, which doesn't count, since the crystal absorbs at or near those wavelengths.", "Sunlight (AM1.5G) offers 9.5 mA/cm² above the band gap of 2.27 eV, of which a film 500 nm thick on a mirror, with no reflection at its front, absorbs 8.5. With only the radiative loss of a perfect absorber with that gap, a film's efficiency would be 15.4%.", "Without the coupling, by the same functional and shift, absorption would reach 1 per μm at 2.97 eV, which is 0.24 eV above its band gap of 2.73 eV; the spread between polarisations would be 0.28 eV; the index at 589 nm would be 2.84; a film's efficiency would be 5.6%."]}, "run_times": {"this_property": ["r²SCAN single point, 2 runs (6 atoms): 10 s (48 k-points) and 23 s (200 k-points) on 4 vCPUs (Intel Xeon).", "r²SCAN single point with band energies, 3 runs (6 atoms, 48 k-points): from 13 s (bands at 15 k-points) to 33 s (bands at 97 k-points) on 4 vCPUs (Intel Xeon), summing to 65 s.", "HSE06 single point with band energies (6 atoms, 48 k-points, bands at 3 k-points): 24 s on 16 vCPUs (Intel Xeon).", "r²SCAN+SOC single point with band energies (6 atoms, 48 k-points, with a search for the band edges over many further k-points): 19 s on 16 vCPUs (Intel Xeon).", "r²SCAN+SOC single point with independent-particle optics (6 atoms, 72 k-points, 1,944-point k-mesh for the optics, 176 bands): 7.3 min on 16 vCPUs (Intel Xeon).", "r²SCAN single point with independent-particle optics (6 atoms, 72 k-points, 1,944-point k-mesh for the optics, 88 bands): 47 s on 16 vCPUs (Intel Xeon).", "r²SCAN single point with independent-particle optics (6 atoms, 80 k-points, 88 bands, k·p interpolation between the k-points): 2.0 min on 4 vCPUs (Intel Xeon).", "Together these used 2.6 vCPU-hours."]}}